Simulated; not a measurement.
{"formula": "NbMnRuSn", "space_group": "F-43m", "property": "plasma frequency and Fermi velocity", "method": {"name": "r²SCAN", "program": "The DFT code and BoltzTraP2 26.3.1", "known_error": "In our tests on 28 metals, its plasma frequencies missed the measured ones by 13% in the median and were mostly too high, most of all in the magnets Fe and FeSn, at 1.7 and 2.6 times the measured."}, "notes": ["BoltzTraP2 interpolated the bands from 990 irreducible k-points. The sums over the Fermi surface are at 300 K, without spin–orbit coupling, averaged over magnetic domains. The plasma frequency is Drude's, unscreened. All electrons are taken to have one mean free path λ, which isn't calculated. Correlations that make electrons heavier are left out.", "These are the figures of the magnetic order that is given, and can change much with that order.", "The remaining notes are on the crystal's structure and ground state.", "r²SCAN can give a metal moments that are too large, or that the real one lacks, and can choose the wrong order."], "caution": "The crystal's structure or ground state is in some doubt; see the notes after the results.", "values": {"plasma_frequency_eV": 2.4, "rms_fermi_velocity_1e5_m_per_s": 2.62, "resistivity_times_mean_free_path_1e-16_ohm_m2": 23.9}, "structure": {"cell": {"a": 6.374}, "sites": [["Nb", "4a", 0, 0, 0], ["Mn", "4c", 0.25, 0.25, 0.25], ["Ru", "4d", 0.75, 0.75, 0.75], ["Sn", "4b", 0.5, 0.5, 0.5]], "relaxed_in": "r²SCAN", "starting_structure": "a calculated one from the Open Quantum Materials Database"}, "ground_state": {"method": "r²SCAN", "program": "dft", "energy_above_hull_meV_per_atom": 83, "magnetic_order": "antiferromagnetic"}, "notes_on_the_results": {"notes": ["On their own k-mesh, these sums have 0.52 states per eV and atom at the Fermi level.", "The remaining notes are on the crystal's structure and ground state.", "In its magnetic order, a distortion strains the crystal by up to 0.4%, which is averaged out in the structure that is given."]}, "run_times": {"this_property": ["r²SCAN single point with band energies, 8 runs (8 atoms, 640 k-points, spin-polarised): from 12 s (bands at 63 k-points) to 45 s (bands at 320 k-points) on 16 vCPUs (AMD EPYC), summing to 3.3 min.", "BoltzTraP2, band interpolation and Boltzmann transport, 4 runs (8 atoms, 14 bands): from 4 s (168 irreducible k-points) to 13 s (990 irreducible k-points) on 4 vCPUs (AMD EPYC), summing to 30 s.", "Together these used 54 vCPU-minutes."]}}